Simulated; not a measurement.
{"formula": "ZrSiO4", "space_group": "I4_1/amd", "property": "a dopant's or impurity's charge states, levels and formation energy", "of": {"defect": "interstitial B"}, "series": ["Guests between the atoms in ZrSiO4 (I4_1/amd)", "B between the atoms in different crystals"], "results": {"r²SCAN": {"method": {"name": "r²SCAN supercell at one k-point, searched from several starting structures in PBEsol, corrected for its size, and set against HSE06's band edges, with the energies of the states that are stable or nearly so from a larger supercell of 252 atoms", "program": "VASP 6.6.1 for the supercells and the alignment of the band edges, and our DFT code for the host's permittivities, gap in HSE06 and competing phases, with our own scripts for the search, the relaxations and the size correction", "known_error": "As it's run here, against 10 measured levels of interstitials (all in Si or Ge), this method was 0.08 eV off on average, or 7% of the gap (18% at worst), where guessing mid-gap is 27% off. Any that it didn't find in the gap (2) count as at its edge. That passed our mark. The tests of the method as it's run here weren't blind: the calculation, and our rules for which values count, were refined after results on those cases had been seen, though nothing was fitted to them. Formation energies were checked only for 8 interstitial 3d metals in Si, and were 0.43 eV (16%) from measured ones on average, and mostly too low.", "formation_energies": "They are VASP's, all lowered by 0.13 eV, which is our DFT code's difference from it on single points at a charge of +3, each with its own elements. That is because VASP's PAW files here are lighter. At a charge of −2 the shifted energy still lies about 0.12 eV below our DFT code's."}, "values": {"host_band_gap_in_HSE06_eV": 6.45, "stable_charges": [3, 1, -1, -2, -3], "transition_levels": [{"charges": "+3/+1", "above_valence_band_eV": 4.39, "below_conduction_band_eV": 2.06}, {"charges": "+1/-1", "above_valence_band_eV": 5.03, "below_conduction_band_eV": 1.42}, {"charges": "-1/-2", "above_valence_band_eV": 5.39, "below_conduction_band_eV": 1.06}, {"charges": "-2/-3", "above_valence_band_eV": 5.56, "below_conduction_band_eV": 0.89}], "formation_energy_with_fermi_level_at_valence_band_top_eV": {"+3": -8.09, "+2": -2.91, "+1": 0.68, "0": 6.25, "-1": 10.74, "-2": 16.13, "-3": 21.69}, "formation_energy_with_fermi_level_in_mid_gap_eV": 1.58, "growth_for_these_energies": {"favours_the_defect": "most", "chemical_potentials_from_elements_at_0_K_eV": {"B": -0.16}, "in_equilibrium_with": ["solid B₆O from the Materials Project", "solid ZrB₂ from the Materials Project", "solid SiO₂ from the Materials Project"]}, "unpaired_electrons": {"+3": 0, "+1": 0, "-1": 0, "-2": 1, "-3": 0}}, "bader_charges": {"method": "Bader's partition of r²SCAN's density in our DFT code, on VASP's structures and spins, in units of e. They are usually much smaller than formal charges.", "by_the_cell's_charge": {"+3": {"guest": 2.43, "nearest_neighbours": [{"element": "O", "count": 4, "mean_charge": -1.62, "in_the_perfect_crystal": -1.52}]}, "+1": {"guest": 1.0, "nearest_neighbours": [{"element": "O", "count": 3, "mean_charge": -1.55, "in_the_perfect_crystal": -1.52}]}, "−1": {"guest": -0.29, "nearest_neighbours": [{"element": "O", "count": 1, "mean_charge": -1.46, "in_the_perfect_crystal": -1.52}]}, "−2": {"guest": -0.67, "nearest_neighbours": [{"element": "O", "count": 1, "mean_charge": -1.55, "in_the_perfect_crystal": -1.52}]}, "−3": {"guest": -0.95, "nearest_neighbours": [{"element": "O", "count": 1, "mean_charge": -1.54, "in_the_perfect_crystal": -1.52}]}}}, "second_code": {"method": "Our DFT code repeated the stable states in r²SCAN as single points on VASP's structures and spins, with its own PAW files and its own energies of the elements. It then searched each for a lower electronic state, with the spin free and the atoms held. The structures, the band edges, any change in a larger supercell and any hydrogen-like estimate are taken from the first calculation, so those aren't checked.", "levels_above_valence_band": {"(+3/+1)": {"VASP_eV": 4.39, "dft_eV": 4.43, "difference_as_percent_of_the_gap": 0.6}, "(+1/−1)": {"VASP_eV": 5.03, "dft_eV": 5.04, "difference_as_percent_of_the_gap": 0.1}, "(−1/−2)": {"VASP_eV": 5.39, "dft_eV": 5.41, "difference_as_percent_of_the_gap": 0.3}, "(−2/−3)": {"VASP_eV": 5.56, "dft_eV": 5.54, "difference_as_percent_of_the_gap": -0.3}}, "formation_energy_from_the_elements_in_mid_gap": {"VASP_eV": 1.54, "dft_eV": 1.42, "difference_as_percent": -8.2}, "search_by_charge": {"+3": "It found no state more than 0.05 eV lower.", "+1": "It found no state more than 0.05 eV lower.", "−1": "It found no state more than 0.05 eV lower.", "−2": "It found no state more than 0.05 eV lower.", "−3": "It found no state more than 0.05 eV lower."}}, "g0w0": {"method": "Our DFT code ran G₀W₀ from r²SCAN, without spin–orbit coupling, on the host's own cell, with a k-mesh of 3×3×3, and on the defect's closed shells, with the supercell's 96 sites and one k-point. A closed shell's quasiparticle gives the level with the atoms held, and our own code corrects that for the cell's size, taking its charge as a point. VASP's energy of the relaxation that follows is added where an electron leaves, and subtracted where one arrives. A level that takes several electrons at once is the mean of its steps. These levels weren't converged in the cell's size or checked against measurements, and a d or f level can depend strongly on the functional from which G₀W₀ starts.", "host's_gap_eV": 7.19, "levels": {"(+3/+1)": {"r²SCAN's_level_as_percent_of_HSE06's_gap": 68, "G₀W₀'s_level_above_its_valence_band_eV": 4.78, "as_percent_of_its_gap": 66, "steps": [{"from_charge": 3, "to_charge": 2, "G₀W₀'s_level_with_the_atoms_held_eV": 6.23, "r²SCAN's_relaxation_energy_eV": 0.36, "change_in_a_larger_supercell_eV": -0.07}, {"from_charge": 1, "to_charge": 2, "G₀W₀'s_level_with_the_atoms_held_eV": 1.43, "r²SCAN's_relaxation_energy_eV": 2.29, "change_in_a_larger_supercell_eV": 0.04}]}, "(+1/−1)": {"r²SCAN's_level_as_percent_of_HSE06's_gap": 78, "G₀W₀'s_level_above_its_valence_band_eV": 5.49, "as_percent_of_its_gap": 76, "steps": [{"from_charge": 1, "to_charge": 0, "G₀W₀'s_level_with_the_atoms_held_eV": 6.69, "r²SCAN's_relaxation_energy_eV": 0.45, "change_in_a_larger_supercell_eV": -0.05}, {"from_charge": -1, "to_charge": 0, "G₀W₀'s_level_with_the_atoms_held_eV": 3.21, "r²SCAN's_relaxation_energy_eV": 1.63, "change_in_a_larger_supercell_eV": -0.05}]}, "(−1/−2)": {"r²SCAN's_level_as_percent_of_HSE06's_gap": 84, "G₀W₀'s_level_above_its_valence_band_eV": 6.2, "as_percent_of_its_gap": 86, "steps": [{"from_charge": -1, "to_charge": -2, "G₀W₀'s_level_with_the_atoms_held_eV": 7.4, "r²SCAN's_relaxation_energy_eV": 1.3, "change_in_a_larger_supercell_eV": 0.1}]}, "(−2/−3)": {"r²SCAN's_level_as_percent_of_HSE06's_gap": 86, "G₀W₀'s_level_above_its_valence_band_eV": 5.93, "as_percent_of_its_gap": 82, "steps": [{"from_charge": -3, "to_charge": -2, "G₀W₀'s_level_with_the_atoms_held_eV": 4.91, "r²SCAN's_relaxation_energy_eV": 1.05, "change_in_a_larger_supercell_eV": -0.03}]}}}}, "HSE06": {"method": {"name": "HSE06 supercell at one k-point, with the atoms relaxed from where r²SCAN left them after a search in PBEsol, and also from where the other hybrid did, and corrected for its size, with r²SCAN's changes of energy in a larger supercell of 252 atoms", "program": "Our DFT code, after the semilocal runs in VASP 6.6.1, with our own scripts for the search, the relaxations and the size correction", "known_error": "As it's run here, against 9 measured levels of interstitials (all in Si or Ge), this method was 0.13 eV off on average, or 12% of the gap (28% at worst), where guessing mid-gap is 26% off. Any that it didn't find in the gap (2) count as at its edge. That missed our pass mark, since it lacked over a fifth of the levels. It gave no value for 1 more. The tests of the method as it's run here weren't blind: the calculation, and our rules for which values count, were refined after results on those cases had been seen, though nothing was fitted to them."}, "values": {"host_band_gap_eV": 6.46, "stable_charges": [3, 1, -1, -3], "further_charges_may_be_stable": true, "transition_levels": [{"charges": "+3/+1", "above_valence_band_eV": 4.47, "below_conduction_band_eV": 1.99}, {"charges": "+1/-1", "above_valence_band_eV": 5.1, "below_conduction_band_eV": 1.36}, {"charges": "-1/-3", "above_valence_band_eV": 5.57, "below_conduction_band_eV": 0.89}]}}, "DD-RSH-CAM": {"method": {"name": "DD-RSH-CAM supercell at one k-point, with the atoms relaxed from where r²SCAN left them after a search in PBEsol, and also from where the other hybrid did, and corrected for its size, with r²SCAN's changes of energy in a larger supercell of 252 atoms", "program": "Our DFT code, after the semilocal runs in VASP 6.6.1, with our own scripts for the search, the relaxations and the size correction", "known_error": "As it's run here, against 9 measured levels of interstitials (all in Si or Ge), this method was 0.23 eV off on average, or 20% of the gap (54% at worst), and mostly too high, where guessing mid-gap is 26% off. Any that it didn't find in the gap (2) count as at its edge. That missed our pass mark, since it lacked over a fifth of the levels. It gave no value for 1 more. The tests of the method as it's run here weren't blind: the calculation, and our rules for which values count, were refined after results on those cases had been seen, though nothing was fitted to them."}, "values": {"host_band_gap_eV": 8.0, "stable_charges": [3, 1, -1, -3], "transition_levels": [{"charges": "+3/+1", "above_valence_band_eV": 5.56, "below_conduction_band_eV": 2.43}, {"charges": "+1/-1", "above_valence_band_eV": 6.11, "below_conduction_band_eV": 1.89}, {"charges": "-1/-3", "above_valence_band_eV": 6.75, "below_conduction_band_eV": 1.25}]}}}, "formation_energy_from_the_elements_in_mid_gap": {"about": "The guest comes from its element at 0 K, and any atom that it replaces returns to its own, so no compound limits their chemical potentials. The Fermi level is in the middle of HSE06's gap, and each method has its own lowest charge there. The elements have r²SCAN's structures and magnetic orders in each method, but for weak moments and moves worth under 0.05 eV, and any change that r²SCAN found in a larger supercell is added in each. Unless it's noted otherwise, the r²SCAN and rev-vdW-DF2 values are VASP's, shifted by our DFT code's difference from it on single points in r²SCAN. The HSE06 value comes from the same code and supercells as its levels, with no dispersion forces. The rev-vdW-DF2 value comes from single points in VASP on r²SCAN's structures and spins, at each charge within 0.5 eV of the lowest in r²SCAN. HSE06's and rev-vdW-DF2's formation energies haven't been checked against measurements.", "r²SCAN": {"program": "VASP, shifted towards our DFT code", "charge": 3, "energy_eV": 1.42}, "HSE06": {"program": "our DFT code", "charge": 3, "energy_eV": 1.16, "by_charge_with_fermi_level_at_valence_band_top_eV": {"+3": -8.52, "+1": 0.42, "−1": 10.61, "−3": 21.75}}, "rev-vdW-DF2": {"program": "VASP, shifted towards our DFT code", "charge": 3, "energy_eV": 1.56}, "agreement": {"on_the_sign": "they agree", "spread_eV": 0.4, "spread_as_percent_of_the_mean_size": 29}}, "explaining_quantities": {"about": "These are for the first supercell, and the charges that came out stable, except those whose energy is only an estimate. Each functional relaxes from the last one's structure, and stops once it's predicted to gain under 8 meV more (16 in r²SCAN, after its first step), so distances may be a few hundredths of an Å off its own minimum, or still the last one's. One k-point can split bonds that should be equal, by as much as 6% for a soft centre in a narrow gap, and so a splitting of that size doesn't show a real distortion. A guest's move off its site may be false too. Orbitals are Kohn–Sham ones at the supercell's one k-point, which misses the band edges, and count from that functional's own valence-band top with no correction for the cell's charge, so they aren't transition levels. The nearest atoms needn't all be bonded.", "host_band_edges_on_r²SCAN's_structure_with_the_mean_potentials_aligned": {"r²SCAN": {"valence_band_top_eV": 0.0, "conduction_band_bottom_eV": 5.23}, "HSE06": {"valence_band_top_eV": -0.82, "conduction_band_bottom_eV": 5.63}}, "host_static_permittivity_in_r²SCAN_principal_values": [11.9, 12.6, 12.6], "r²SCAN": {"moments_and_shares": "within VASP's atomic spheres", "by_charge": {"+3": {"no_atom_moved_in_this_functional": true, "nearest_atoms_Å": {"O": [1.48, 1.48, 1.51, 1.51]}, "largest_move_of_a_host_atom_Å": 0.48, "the_cell's_moment_μB": 0, "highest_filled_orbital": {"eV": -0.1, "percent_on_the_guest": 0}, "lowest_empty_orbital": {"eV": 5.04, "percent_on_the_guest": 0}}, "+1": {"nearest_atoms_Å": {"O": [1.4, 1.56, 1.6], "Si": [1.94]}, "largest_move_of_a_host_atom_Å": 0.73, "the_cell's_moment_μB": 0, "highest_filled_orbital": {"eV": 1.65, "percent_on_the_guest": 22}, "lowest_empty_orbital": {"eV": 4.99, "percent_on_the_guest": 1}}, "-1": {"nearest_atoms_Å": {"O": [1.34], "Si": [1.87, 2.36], "Zr": [2.28]}, "largest_move_of_a_host_atom_Å": 0.64, "the_cell's_moment_μB": 0, "highest_filled_orbital": {"eV": 2.65, "percent_on_the_guest": 27}, "lowest_empty_orbital": {"eV": 5.2, "percent_on_the_guest": 10}}, "-2": {"nearest_atoms_Å": {"O": [1.42], "Si": [1.84], "Zr": [2.22, 2.42]}, "largest_move_of_a_host_atom_Å": 1.74, "the_cell's_moment_μB": 1, "moment_on_the_guest_μB": 0.24, "highest_filled_orbital": {"eV": 3.38, "percent_on_the_guest": 35}, "lowest_empty_orbital": {"eV": 4.6, "percent_on_the_guest": 20}}, "-3": {"nearest_atoms_Å": {"O": [1.45], "Si": [1.84], "Zr": [2.19, 2.2]}, "largest_move_of_a_host_atom_Å": 1.81, "the_cell's_moment_μB": 0, "highest_filled_orbital": {"eV": 3.58, "percent_on_the_guest": 28}, "lowest_empty_orbital": {"eV": 5.2, "percent_on_the_guest": 0}}}}, "HSE06": {"moments_and_shares": "Hirshfeld's and Voronoi's, in our DFT code", "by_charge": {"+3": {"nearest_atoms_Å": {"O": [1.47, 1.47, 1.5, 1.5]}, "largest_move_of_a_host_atom_Å": 0.49, "the_cell's_moment_μB": 0, "highest_filled_orbital": {"eV": -0.08, "percent_on_the_guest": 0}, "lowest_empty_orbital": {"eV": 6.33, "percent_on_the_guest": 0}}, "+1": {"nearest_atoms_Å": {"O": [1.4, 1.56, 1.6], "Si": [1.96]}, "largest_move_of_a_host_atom_Å": 0.73, "the_cell's_moment_μB": 0, "highest_filled_orbital": {"eV": 1.92, "percent_on_the_guest": 26}, "lowest_empty_orbital": {"eV": 6.26, "percent_on_the_guest": 1}}, "-1": {"nearest_atoms_Å": {"O": [1.34], "Si": [1.88, 2.4], "Zr": [2.26]}, "largest_move_of_a_host_atom_Å": 0.67, "the_cell's_moment_μB": 0, "highest_filled_orbital": {"eV": 3.05, "percent_on_the_guest": 34}, "lowest_empty_orbital": {"eV": 6.43, "percent_on_the_guest": 14}}, "-3": {"nearest_atoms_Å": {"O": [1.44], "Si": [1.85], "Zr": [2.17, 2.19]}, "largest_move_of_a_host_atom_Å": 1.8, "the_cell's_moment_μB": 0, "highest_filled_orbital": {"eV": 4.06, "percent_on_the_guest": 37}, "lowest_empty_orbital": {"eV": 6.42, "percent_on_the_guest": 0}}}}, "DD-RSH-CAM": {"moments_and_shares": "Hirshfeld's and Voronoi's, in our DFT code", "by_charge": {"+3": {"nearest_atoms_Å": {"O": [1.46, 1.46, 1.49, 1.49]}, "largest_move_of_a_host_atom_Å": 0.5, "the_cell's_moment_μB": 0, "highest_filled_orbital": {"eV": -0.08, "percent_on_the_guest": 0}, "lowest_empty_orbital": {"eV": 7.87, "percent_on_the_guest": 0}}, "+1": {"nearest_atoms_Å": {"O": [1.39, 1.55, 1.59], "Si": [1.96]}, "largest_move_of_a_host_atom_Å": 0.74, "the_cell's_moment_μB": 0, "highest_filled_orbital": {"eV": 2.24, "percent_on_the_guest": 28}, "lowest_empty_orbital": {"eV": 7.76, "percent_on_the_guest": 1}}, "-1": {"nearest_atoms_Å": {"O": [1.3, 2.71], "Si": [1.88], "Zr": [2.2]}, "largest_move_of_a_host_atom_Å": 0.82, "the_cell's_moment_μB": 0, "highest_filled_orbital": {"eV": 3.9, "percent_on_the_guest": 39}, "lowest_empty_orbital": {"eV": 7.96, "percent_on_the_guest": 13}}, "-3": {"nearest_atoms_Å": {"O": [1.42], "Si": [1.86], "Zr": [2.16, 2.2]}, "largest_move_of_a_host_atom_Å": 1.78, "the_cell's_moment_μB": 0, "highest_filled_orbital": {"eV": 4.65, "percent_on_the_guest": 37}, "lowest_empty_orbital": {"eV": 7.94, "percent_on_the_guest": 0}}}}}, "structure": {"host": {"relaxed_in": "r²SCAN", "relaxed_by": "our DFT code", "origin_choice": 2, "cell": {"a": 6.623, "c": 5.988}, "sites": [["Zr", "4a", 0, 0.75, 0.125], ["Si", "4b", 0, 0.25, 0.375], ["O", "16h", 0, 0.066, 0.1958]], "starting_structure": "a measured one from the Crystallography Open Database"}, "defect_in_r²SCAN": {"supercell_vectors_Å": [[6.623, -6.623, 5.988], [6.623, 6.623, 5.988], [-6.623, -6.623, 5.988]], "the_16_nearest_atoms_from_the_guest_by_charge_Å": {"+3": [["O", -0.17, -1.37, 0.52], ["O", 1.37, 0.17, -0.52], ["O", -0.23, 1.17, 0.92], ["O", -1.17, 0.23, -0.92], ["Si", -1.59, 1.59, 0.0], ["O", 1.93, -0.59, 1.89], ["O", 0.59, -1.93, -1.89], ["Si", -1.51, -1.76, 1.54], ["Si", 1.76, 1.51, -1.53], ["Zr", 1.98, -1.98, 0.0], ["Zr", -1.53, -1.93, -1.59], ["Zr", 1.94, 1.53, 1.59], ["O", -1.58, -0.57, 2.61], ["O", 0.58, 1.58, -2.61], ["O", -2.61, -1.83, 0.36], ["O", 1.83, 2.61, -0.36]], "+1": [["O", -0.71, -0.1, -1.2], ["O", 0.03, -1.41, 0.67], ["O", 1.58, 0.21, -0.2], ["Si", -0.94, 1.6, 0.58], ["O", 0.1, 2.08, 1.74], ["Si", -1.22, -1.72, 1.78], ["Zr", -1.28, -2.03, -1.4], ["O", 0.9, -2.1, -1.61], ["Si", 2.05, 1.49, -1.21], ["O", -1.14, 2.55, -0.74], ["Zr", 2.18, -1.95, 0.29], ["O", 0.92, 1.64, -2.34], ["O", -2.38, -1.83, 0.66], ["O", -2.32, 1.5, 1.45], ["O", 2.16, -0.61, 2.19], ["O", -1.21, -0.54, 2.88]], "-1": [["O", 0.07, 0.02, -1.34], ["Si", 0.0, 1.79, 0.53], ["Zr", 0.02, -2.02, -1.05], ["Si", 0.01, -1.66, 1.68], ["O", 1.33, -2.14, 0.81], ["O", -1.31, -2.18, 0.82], ["O", 1.26, 1.9, 1.55], ["O", -1.24, 1.93, 1.56], ["O", 0.01, 2.73, -0.79], ["O", 0.01, -0.48, 2.83], ["O", -2.05, -1.81, -1.59], ["O", -3.18, 0.32, -0.1], ["Zr", 0.02, 1.52, -2.81], ["O", 2.09, -1.83, -1.59], ["O", 3.21, 0.32, -0.1], ["O", -2.06, 1.53, -2.28]], "-2": [["O", -0.6, 0.98, -0.83], ["Si", 0.27, -1.55, -0.96], ["Zr", 0.35, 2.04, 0.82], ["Zr", 0.26, -1.22, 2.08], ["O", 0.38, -2.69, 0.18], ["O", -0.95, -1.63, -2.06], ["O", 0.31, 0.82, 2.67], ["O", -1.85, -1.37, 1.72], ["O", 1.47, 2.15, -1.27], ["O", 1.5, -1.49, -2.04], ["O", -1.8, 2.1, 1.08], ["Si", 0.12, 2.01, -2.24], ["O", -3.04, -0.13, -0.46], ["O", 2.35, -1.23, 1.68], ["O", 2.43, 2.01, 1.08], ["Si", -3.04, -1.33, 0.63]], "-3": [["O", 1.0, -0.52, 0.92], ["Si", -1.49, 0.43, 0.98], ["Zr", 1.99, 0.5, -0.76], ["Zr", -1.12, 0.36, -1.85], ["O", -1.6, -0.78, 2.11], ["O", -2.7, 0.59, -0.07], ["O", 0.83, 0.51, -2.63], ["O", -1.49, -1.77, -1.74], ["O", 2.14, -1.65, -1.04], ["O", -0.13, -2.9, 0.49], ["O", 2.12, 1.61, 1.31], ["O", -1.43, 1.65, 2.08], ["Si", 2.01, 0.26, 2.29], ["Si", -1.34, -2.89, -0.59], ["O", -1.25, 2.53, -1.66], ["O", 2.01, 2.59, -1.04]]}}}, "notes": {"on all the methods": ["Charges from +3 to −3 were calculated, in a supercell of 96 atoms whose images lie 11.1 Å apart. There, at one mean-value k-point, away from Γ, VASP relaxed 114 defect structures with PBEsol, and then, with r²SCAN, the best at each charge that the defect held. A relaxation stops, often at its first step in the second functional, once it is predicted to gain under 4 meV more in the first or 8 meV in the second (16 after its first step), and that gain is counted. One that runs out of steps may have up to 50 meV left. The size correction (after Kumagai and Oba) uses a static permittivity of 11.9 to 12.6 by axis. Of the structures in PBEsol, 60 began from random places, at charges of +3, +1, −1, −2 and −3, and two of these came to no usable end. Where PBEsol left other forms near the best there, the lowest few were relaxed in r²SCAN too. Last, twelve in PBEsol began from the best structure of a nearby charge. That stage, with its finds carried to nearby charges, lowered the first supercell's own state by 0.21 eV at −2 and 0.53 eV at −3. Since the first supercell's size can decide between close structures, two more of them, at a charge of −1, were relaxed in r²SCAN in a larger one too. No clearly lower state came of that.", "Only its likeliest places and some random ones were calculated, so a lower one may have been missed.", "A guest that takes a host atom's site, and leaves that atom between the others, can count as this defect too, but the search often misses such forms. The values aren't compared with those of the two as separate defects, which may cost less.", "Only the nearest neighbours are listed, so longer bonds may be left out.", "Every value leaves out spin–orbit coupling, which in r²SCAN hardly changes the host's gap.", "The host was relaxed with its symmetry kept. On a coarser k-mesh that both codes took, VASP's gap with the supercell's PAW files differs from our DFT code's in HSE06 by +0.007 eV (+0.1%), and in DD-RSH-CAM by +0.024 eV (+0.3%).", "DD-RSH-CAM's share of exact exchange comes from the electronic permittivity in r²SCAN, and wasn't made self-consistent. Fitted to the screening in the random-phase approximation on r²SCAN's bands, its inverse range is 1.47 Å⁻¹.", "The search can still miss a lower structure. In 91 settled defects of a random sample, twelve further random starting structures at each charge that they held lowered the least energy at some Fermi level by over 0.1 eV in 11, in r²SCAN's first supercell. The median of those falls was 0.4 eV (17% of the gap), and the largest 1.9 eV. Counting unstable charges too, 27 of 424 states fell by over 0.1 eV. This record's values include no such further random structures.", "At a charge of −2, the stage with random starts replaced the search's earlier state, for a gain of under 0.5 eV. That earlier state didn't go on to any larger supercell or hybrid, where it could be the lower. ", "To scale any error here, 0.1 eV is 1.6% of this crystal's gap in HSE06. The tests and other runs of ours that the methods' notes cite mostly used earlier builds of the programs."], "on r²SCAN": ["Aligned by the mean electrostatic potential, HSE06's valence-band top lies 0.82 eV below r²SCAN's, and its conduction-band bottom 0.40 eV above r²SCAN's, whose gap is 5.23 eV with the supercell's settings. Unless it is said below, a deep level stays put while those edges move, so its depth changes by that edge's shift.", "With r²SCAN, VASP also relaxed the states that are stable or nearly so in a larger supercell, of 252 atoms whose images lie 14.5 Å apart, and corrected them likewise. That changed their energies by +0.05 eV at +3, −0.02 eV at +2, +0.02 eV at +1, −0.03 eV at 0, −0.09 eV at −1, +0.01 eV at −2 and −0.02 eV at −3. The results include those changes, while the structures and the relaxation that follows a capture are the first cell's. Any other charge takes the change of the nearest one that was repeated. Counting from the valence-band top, the first cell alone gave (+3/+1) at 4.40 eV; (+1/−1) at 5.08 eV; (−1/−2) at 5.29 eV; (−2/−3) at 5.59 eV.", "The level (+3/+1) takes more than one electron at once (negative U), and there the charge +2 lies 0.79 eV higher. The level (+1/−1) takes more than one electron at once (negative U), and there the charge 0 lies 0.54 eV higher.", "At a charge of +3, it has 4 O at 1.48 to 1.51 Å. At a charge of +1, it has 3 O at 1.40 to 1.60 Å, and 3 O atoms have moved 0.6 to 0.7 Å off their sites. At a charge of −1, it has 1 O at 1.34 Å. At a charge of −2, with one unpaired electron and 43% of the atoms' spin on one B, it has 1 O at 1.42 Å, and one O atom has moved 1.7 Å away from it. At a charge of −3, it has 1 O at 1.45 Å, and one O atom has moved 1.8 Å off its site.", "From its element at 0 K, whatever else that would form, it costs 0.16 eV less.", "Of that relaxation, 0.27 eV is the correction for the cell's size, mostly for the ions' polarisation beyond it. The motion and its forces are only those within the cell. An atom moves by 1.5 Å or more, even to the nearest copy of the final structure. Any error in HSE06's gap passes into these energies. So this capture's relaxation probably includes a step from one well to another, which one pair of parabolas doesn't describe, and no phonon energy, Huang–Rhys factor, barrier or width is given. The hole is taken from its band's edge, though by this method it first traps itself in this crystal, by 0.32 eV, which would lower the zero-phonon line by as much. In our tests of an earlier version of this method in GaN, emission peaks were 0.15 to 0.9 eV too low, or 4 to 26% of its gap.", "O₂ is taken as no richer than at 1000 K and 1 bar, and all else is at 0 K. With the Fermi level less than 2.70 eV above the valence-band top its energy is below zero, so it would form until it had pushed the Fermi level back.", "The size correction reaches 1.5 eV in the first supercell, so the energy at a charge of +3 is less sure. The charge −2 is stable by only 0.09 eV, which is within this method's error, so it may not be stable at all. HSE06 often makes so wide a gap too narrow, by a few tenths of an eV or, in the widest, by over 2 eV, so levels may lie further from one edge or both than is given, and one just inside the true gap may be missed. The edges' error also passes into the formation energies of charged states, and of those with a shallow or localised carrier.", "The chemical potentials rest on energies at 0 K in r²SCAN, by our DFT code, of the elements, the host and any competing phases, each relaxed within its symmetry and searched for lower magnetic states in small cells. Those phases were picked from lists of known and predicted crystals by earlier calculations and learned potentials' estimates, so one may have been missed. Unmeasured cells that seem to be only the host with a little of the guest weren't counted.", "At a charge of −2 and −3 it has in effect taken one O's site in the first supercell, so the atom without a site is the host's."], "on HSE06": ["Our DFT code then relaxed the perfect cell and eight of the defect's structures in HSE06, on the same lattice. The perfect cell's atoms moved by up to 0.01 Å, which gained 0.01 eV, and the defect's structures were given the same moves beforehand. The valence-band top and the gap of 6.46 eV are HSE06's by our DFT code for the crystal's own cell, whose atoms were relaxed likewise, but on a k-mesh and with its symmetry kept. That widened the gap by 0.01 eV.", "At each structure's end our DFT code searched for a lower electronic state, with the net spin free. The atoms were held in that search, so it can miss a state that is lower only once they have moved. For the states that count it found none more than 0.03 eV lower.", "At a charge of −1 the defect was also relaxed from the structure and spin that it has in DD-RSH-CAM, which gave no clearly lower state that it holds tightly.", "With r²SCAN, VASP also relaxed the states that are stable or nearly so in a larger supercell, of 252 atoms whose images lie 14.5 Å apart, and corrected them likewise. That changed their energies by +0.05 eV at +3, −0.02 eV at +2, +0.02 eV at +1, −0.03 eV at 0, −0.09 eV at −1, +0.01 eV at −2 and −0.02 eV at −3. HSE06 wasn't run in that cell, and its energies at those charges are given the same changes. Any other charge takes the change of the nearest one that was repeated.", "As the Fermi level rises through the gap, the defect's charge goes from +3 to +1, then −1, then −3. (+3/+1) lies 4.47 eV above the valence-band top and 1.99 eV below the conduction-band bottom. It takes more than one electron at once (negative U), and there the charge +2 lies 0.69 eV higher. (+1/−1) lies 5.10 eV above the valence-band top and 1.36 eV below the conduction-band bottom. It takes more than one electron at once (negative U), and there the charge 0 lies 0.43 eV higher. (−1/−3) lies 5.57 eV above the valence-band top and 0.89 eV below the conduction-band bottom. It takes more than one electron at once, but there the charge −2 lies 0.03 eV higher, so near that a negative U isn't shown.", "At a charge of +3, it has 4 O at 1.47 to 1.50 Å. At a charge of +1, it has 3 O at 1.40 to 1.60 Å, and 3 O atoms have moved 0.6 to 0.7 Å off their sites. At a charge of −1, it has 1 O at 1.34 Å. At a charge of −3, it has 1 O at 1.44 Å, and one O atom has moved 1.8 Å off its site.", "The defect's own relaxation in HSE06 gained 0.02 eV at +3, 0.10 eV at +2, 0.02 eV at +1, 0.10 eV at 0, 0.03 eV at −1, 0.02 eV at −2 and 0.02 eV at −3.", "The following capture's numbers are only for information, and aren't settled, since one of its two states isn't counted as stable. At a charge of −1 the defect can capture a hole from the valence-band top, which frees 4.67 eV. The atoms then move, by 8.6 amu^½ Å in mass-weighted distance, and give 1.88 eV to phonons, so the emission peaks at 2.79 eV. Of that relaxation, 0.34 eV is the correction for the cell's size, mostly for the ions' polarisation beyond it. The motion and its forces are only those within the cell. Any error in HSE06's gap passes into these energies. So this capture's relaxation probably includes a step from one well to another, which one pair of parabolas doesn't describe, and no phonon energy, Huang–Rhys factor, barrier or width is given. This capture is at the level (0/−1), 4.67 eV above the valence-band top and 1.79 eV below the conduction-band bottom. That isn't among the levels above, since the state at a charge of 0 misses being stable by 0.43 eV where it comes nearest. In that state, with one unpaired electron and 74% of the atoms' spin on one Zr, it has 3 O at 1.40 to 1.57 Å, and 3 O atoms have moved 0.7 Å off their sites.", "HSE06 often makes so wide a gap too narrow, by a few tenths of an eV or, in the widest, by over 2 eV, so levels may lie further from one edge or both than is given, and one just inside the true gap may be missed.", "At a charge of −3 it has in effect taken one O's site in the first supercell, so the atom without a site is the host's."], "on DD-RSH-CAM": ["Our DFT code then relaxed the perfect cell and eight of the defect's structures in DD-RSH-CAM, on the same lattice. The perfect cell's atoms moved by up to 0.01 Å, which gained 0.12 eV, and the defect's structures were given the same moves beforehand. The valence-band top and the gap of 8.00 eV are DD-RSH-CAM's by our DFT code for the crystal's own cell, whose atoms were relaxed likewise, but on a k-mesh and with its symmetry kept. That narrowed the gap by 0.01 eV. DD-RSH-CAM's share of exact exchange falls from 100% at short range to 26% at long range, which is the inverse of the crystal's electronic permittivity, and is half way between at 0.3 Å. Where a band edge is made of d levels whose shell isn't full, DD-RSH-CAM's gap can be far too wide: by 1 to 3 eV in the monoxides from MnO to NiO (Liu et al., 2020, J. Phys.: Condens. Matter 32, 015502). In our tests it is 0.7 eV too wide in TiO₂, whose shell is empty, and in LiCoO₂, whose cobalt has no moment, it is 6.5 eV where HSE06 gives 4.2.", "At each structure's end our DFT code searched for a lower electronic state, with the net spin free. The atoms were held in that search, so it can miss a state that is lower only once they have moved. For the states that count it found none more than 0.03 eV lower.", "At a charge of −1 the defect was also relaxed from the structure and spin that it has in HSE06, which gave no clearly lower state that it holds tightly.", "With r²SCAN, VASP also relaxed the states that are stable or nearly so in a larger supercell, of 252 atoms whose images lie 14.5 Å apart, and corrected them likewise. That changed their energies by +0.05 eV at +3, −0.02 eV at +2, +0.02 eV at +1, −0.03 eV at 0, −0.09 eV at −1, +0.01 eV at −2 and −0.02 eV at −3. DD-RSH-CAM wasn't run in that cell, and its energies at those charges are given the same changes. Any other charge takes the change of the nearest one that was repeated.", "As the Fermi level rises through the gap, the defect's charge goes from +3 to +1, then −1, then −3. (+3/+1) lies 5.56 eV above the valence-band top and 2.43 eV below the conduction-band bottom. It takes more than one electron at once (negative U), and there the charge +2 lies 0.51 eV higher. (+1/−1) lies 6.11 eV above the valence-band top and 1.89 eV below the conduction-band bottom. It takes more than one electron at once (negative U), and there the charge 0 lies 0.29 eV higher. (−1/−3) lies 6.75 eV above the valence-band top and 1.25 eV below the conduction-band bottom. It takes more than one electron at once (negative U), and there the charge −2 lies 0.11 eV higher.", "That puts (+3/+1) 2.06 eV, (+1/−1) 1.42 eV, (−1/−2) 1.06 eV and (−2/−3) 0.89 eV below HSE06's conduction-band bottom.", "At a charge of +3, it has 4 O at 1.46 to 1.49 Å. At a charge of +1, it has 3 O at 1.39 to 1.59 Å, and 3 O atoms have moved 0.6 to 0.7 Å off their sites. At a charge of −1, it has 1 O at 1.30 Å, and 2 O atoms have moved 0.7 to 0.8 Å away from it. At a charge of −3, it has 1 O at 1.42 Å, and one O atom has moved 1.8 Å off its site.", "The defect's own relaxation in DD-RSH-CAM gained 0.07 eV at +3, 0.17 eV at +2, 0.06 eV at +1, 0.18 eV at 0, 0.18 eV at −1, 0.08 eV at −2 and 0.10 eV at −3.", "The following capture's numbers are only for information, and aren't settled, since one of its two states isn't counted as stable. At a charge of −1 the defect can capture a hole from the valence-band top, which frees 5.82 eV. The atoms then move, by 9.0 amu^½ Å in mass-weighted distance, and give 1.69 eV to phonons, so the emission peaks at 4.13 eV. Of that relaxation, 0.34 eV is the correction for the cell's size, mostly for the ions' polarisation beyond it. The motion and its forces are only those within the cell. Any error in DD-RSH-CAM's gap passes into these energies. So this capture's relaxation probably includes a step from one well to another, which one pair of parabolas doesn't describe, and no phonon energy, Huang–Rhys factor, barrier or width is given. This capture is at the level (0/−1), 5.82 eV above the valence-band top and 2.18 eV below the conduction-band bottom. That isn't among the levels above, since the state at a charge of 0 misses being stable by 0.29 eV where it comes nearest. In that state, with one unpaired electron and 76% of the atoms' spin on one Zr, it has 3 O at 1.40 to 1.57 Å.", "At a charge of −3 it has in effect taken one O's site in the first supercell, so the atom without a site is the host's."]}, "run_times": ["HSE06 single point, with a search for lower states, in our DFT code, 2 runs (96 to 97 atoms): 880 to 1,020 s each on 8 vCPUs (Intel Xeon).", "HSE06 relaxation, with a search for lower states, in our DFT code, 9 runs (96 to 97 atoms): 360 to 1,671 s each on 8 vCPUs (AMD EPYC, Intel Xeon).", "HSE06 band edges of the host in our DFT code (12 atoms): 14 s on 16 vCPUs (AMD EPYC).", "HSE06 relaxation of the host's own cell in our DFT code (12 atoms): 37 s on 8 vCPUs (Intel Xeon).", "HSE06 band edges of the host in our DFT code (12 atoms): 145 s on 8 vCPUs (Intel Xeon).", "DD-RSH-CAM single point, with a search for lower states, in our DFT code, 2 runs (96 to 97 atoms): 1,567 to 1,802 s each on 8 vCPUs (Intel Xeon).", "DD-RSH-CAM relaxation, with a search for lower states, in our DFT code, 9 runs (96 to 97 atoms): 917 to 5,088 s each on 8 vCPUs (AMD EPYC, Intel Xeon).", "DD-RSH-CAM band edges of the host in our DFT code (12 atoms): 18 s on 16 vCPUs (AMD EPYC).", "DD-RSH-CAM relaxation of the host's own cell in our DFT code (12 atoms): 68 s on 8 vCPUs (AMD EPYC).", "DD-RSH-CAM band edges of the host in our DFT code (12 atoms): 216 s on 8 vCPUs (Intel Xeon).", "HSE06 single point of a reference in our DFT code (12 atoms): 20 s on 8 vCPUs (AMD EPYC).", "r²SCAN single point, with a search for lower states, in our DFT code, 6 runs (96 to 97 atoms): 88 to 195 s each on 8 vCPUs (Intel Xeon).", "r²SCAN single point of a reference in our DFT code (12 atoms): 4 s on 8 vCPUs (AMD EPYC).", "G₀W₀ of the host in our DFT code (12 atoms): 8 s on 16 vCPUs (AMD EPYC).", "G₀W₀ of a doped supercell in our DFT code, 4 runs (97 atoms): 111 to 291 s each on 16 vCPUs (Intel Xeon)."]}